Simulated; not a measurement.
{"formula": "C9H6Cl3NO", "space_group": "P2_1/c", "property": "Bader charges", "method": {"name": "r²SCAN+rVV10, with Bader's analysis of the density", "program": "our DFT code", "known_error": "In our tests on over 100 crystals, our DFT code's and VASP's mean charges of an element differed by 0.01 e in the median, and by about 0.3 e at most, in perchlorates, where our DFT code's match a calculation with all the electrons."}, "notes": ["Sites are numbered by element in the order of the structure's list, and are given only where an element's atoms differ by 0.05 e or more.", "A Bader charge is not an oxidation state: in a salt it's usually smaller, and in an alloy it also counts how the atoms share the space.", "Our own script averages the atoms' charges, and gives any maximum of the density on a bond between two like atoms of a non-metal or metalloid to those atoms.", "The remaining notes are on the crystal's structure and ground state.", "In a crystal of molecules, the gap in r²SCAN+rVV10 was typically 35 to 45% narrower than by G₀W₀ in our tests."], "structure": {"cell": {"a": 8.438, "b": 14.496, "c": 7.918, "beta": 93.14}, "sites": [["C", "4e", 0.0797, 0.0458, 0.2173], ["C", "4e", 0.0941, 0.6654, 0.4109], ["C", "4e", 0.1583, 0.1963, 0.2593], ["C", "4e", 0.156, 0.2086, 0.7605], ["C", "4e", 0.2449, 0.046, 0.3148], ["C", "4e", 0.2805, 0.1456, 0.3411], ["C", "4e", 0.2829, 0.1644, 0.8471], ["C", "4e", 0.4053, 0.1898, 0.4275], ["C", "4e", 0.4054, 0.214, 0.9295], ["H", "4e", 0.0691, 0.723, 0.4929], ["H", "4e", 0.0603, 0.1689, 0.6998], ["H", "4e", 0.1449, 0.6077, 0.4823], ["H", "4e", 0.2835, 0.0897, 0.8508], ["H", "4e", 0.4994, 0.1508, 0.4932], ["H", "4e", 0.5006, 0.1779, 0.9986], ["O", "4e", -0.0003, 0.5207, 0.6793], ["N", "4e", 0.0443, 0.1365, 0.1826], ["Cl", "4e", 0.2349, 0.5191, 1.0037], ["Cl", "4e", 0.247, 0.7067, 0.2744], ["Cl", "4e", 0.3821, 0.5089, 0.6794]], "relaxed_in": "r²SCAN+rVV10", "starting_structure": "a measured one from the Crystallography Open Database"}, "values": {"mean_charges_e": {"C": 0.29, "H": 0.1, "O": -1.21, "N": -1.33, "Cl": -0.23}, "charges_of_unlike_sites_e": {"C1": 1.58, "C2": 0.52, "C3": 0.31, "C4": 0.01, "C5": 0.23, "C6": 0.01, "C7": -0.02, "C8": 0.0, "C9": -0.02, "H1": 0.12, "H2": 0.1, "H3": 0.15, "H4": 0.08, "H5": 0.09, "H6": 0.07, "Cl1": -0.19, "Cl2": -0.29, "Cl3": -0.22}, "mean_basin_volumes_Å3": {"C": 9.0, "H": 6.2, "O": 16.9, "N": 11.2, "Cl": 31.2}}, "ground_state": {"method": "r²SCAN+rVV10", "program": "our DFT code", "energy_above_hull_meV_per_atom": 269, "magnetic_order": "none"}, "notes_on_the_results": {"notes": ["The remaining notes are on the crystal's structure and ground state.", "Its volume ends 6% smaller than in the measured structure from which it began. The calculation leaves out thermal and zero-point expansion."]}, "run_times": {"this_property": ["Our DFT code, r²SCAN+rVV10 single point with Bader charges (80 atoms, 48 k-points): 62 s on 16 vCPUs (Intel Xeon)."]}}